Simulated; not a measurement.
{"formula": "GdIrSi3", "space_group": "I4mm", "property": "Mössbauer parameters", "of": {"nucleus": "193Ir"}, "method": {"name": "r²SCAN", "program": "dft", "known_error": "These runs use the DFT code's usual PAW data, as the ground state did."}, "notes": ["The hyperfine field rests on the calculated magnetic order, leaves out its orbital and dipolar parts, which can be as large, and isn't given as a value. It has hardly been tested at this nucleus, and may be several times off.", "Spin–orbit coupling is left out, which can move the gradients at and beside Gd and Ir. In our tests it moved some heavy elements' by next to nothing, and Bi's in Bi₂Se₃ by over half.", "The gradients are those of the magnetic state, whose order, uneven filling of the orbitals or slight distortion can give a site a gradient or an asymmetry that the structure's symmetry forbids.", "The remaining notes are on the crystal's structure and ground state.", "r²SCAN can choose the wrong magnetic order in a metal."], "structure": {"cell": {"a": 4.189, "c": 9.799}, "sites": [["Gd", "2a", 0, 0, 0], ["Ir", "2a", 0, 0, 0.344], ["Si", "2a", 0, 0, 0.5821], ["Si", "4b", 0, 0.5, 0.2328]], "relaxed_in": "r²SCAN", "starting_structure": "a calculated one from the Materials Project"}, "values": {"sites": {"Ir": {"isomer_shift_mm_per_s": 0.79, "quadrupole_splitting_mm_per_s": -1.59, "Vzz_1e21_V_per_m2": -10.3, "asymmetry": 0, "Vzz_axis": "along c (towards a neighbouring Si)", "contact_hyperfine_field_T": null}}}, "ground_state": {"method": "r²SCAN", "program": "dft", "energy_above_hull_meV_per_atom": 0, "magnetic_order": "antiferromagnetic"}, "notes_on_the_results": {"notes": ["The parameters are for atoms at rest. Velocities are for the γ ray of 73 keV. The splitting has the sign of eQVzz, for the ground level's tabulated quadrupole moment Q of +751 mb (Stone, IAEA, INDC(NDS)-0833, 2021).", "At Ir the calculation gives a contact hyperfine field of size 15.2 T.", "By Löwdin's projections in the DFT code, Ir's d orbitals hold 8.13 electrons, and dxy + dx²−y² − (dxz + dyz)/2 − dz² is −0.04, with z along the axis of Vzz. These counts move charge from anions to cations, so they compare only between sites with like neighbours, and to about 0.03 electron. A positive imbalance makes Vzz more positive, but uneven p orbitals, which aren't counted, often outweigh it.", "The isomer shift is against Ir metal, from the density at the nucleus by a straight line that is fitted to the measured shifts of 7 sites. So few sites make the known error itself unsure, and five of them are complex ions, which we calculated in salts of our own choice."]}, "run_times": {"this_property": ["r²SCAN single point with electric field gradients (10 atoms, 2,352 k-points, spin-polarised): 2.8 min on 4 vCPUs (Intel Xeon).", "r²SCAN single point with electric field gradients on a coarser k-mesh as a check (10 atoms, 1,152 k-points, spin-polarised): 2.4 min on 4 vCPUs (Intel Xeon).", "r²SCAN single point (10 atoms, 576 k-points, spin-polarised): 19 s on 16 vCPUs (AMD EPYC).", "Together these used 26 vCPU-minutes."]}}